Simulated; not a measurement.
{"formula": "KCaP3O9", "space_group": "P-6c2", "property": "second-order optical susceptibility", "method": {"name": "r²SCAN perturbation theory to third order, for the electrons at low frequency with the ions held", "program": "The DFT code, with our own scripts for the figures over directions", "known_error": "In our tests on 17 crystals with gaps over 1.5 eV in r²SCAN, a main entry was typically 15% from the one measured with infrared light and at worst 3 times it, in NaNO₂, and small entries were far rougher."}, "notes": ["The response has local fields but no excitons, and keeps r²SCAN's own gap, which is about 5.9 eV on its k-mesh, though a mesh can miss the band edges.", "d is half of χ⁽²⁾, in Voigt's notation with x along a and z along c. Symmetry, and Kleinman's at low frequency, gives the entries that aren't listed, and all change sign in the inverted crystal.", "A powder's d is Kurtz and Perry's root mean square over orientations, which ignores phase matching. The largest d is a size, without its sign.", "Miller's ratio is the powder's d over the cube of the mean linear susceptibility.", "A direction in square brackets is a lattice vector's.", "The remaining notes are on the crystal's structure and ground state.", "The gap in r²SCAN is typically 20 to 30% too narrow, by our tests."], "structure": {"cell": {"a": 6.813, "c": 10.429}, "sites": [["K", "2a", 0, 0, 0], ["Ca", "2c", "1/3", "2/3", 0], ["P", "6k", 0.4352, 0.0641, 0.25], ["O", "6k", 0.4402, 0.3016, 0.25], ["O", "12l", 0.0541, 0.3845, 0.1275]], "relaxed_in": "r²SCAN", "starting_structure": "a measured one from the Crystallography Open Database"}, "values": {"powder_d_pm_per_V": 0.02, "largest_d_with_pump_and_harmonic_polarised_alike_pm_per_V": 0.03, "light_polarised_for_that_d": "along [1 −1 0]", "d_pm_per_V": {"d22": 0.04}, "refractive_indices_for_light_polarised": {"across c": 1.515, "along c": 1.515}, "miller_ratio_pm_per_V": 0.011}, "ground_state": {"method": "r²SCAN", "program": "dft", "energy_above_hull_meV_per_atom": 1, "magnetic_order": "none"}, "run_times": {"this_property": ["r²SCAN DFPT Raman tensors and χ⁽²⁾ with their ground state (28 atoms, 18 k-points, further k-points of its own for the field's response): 35 s on 16 vCPUs (AMD EPYC)."]}}